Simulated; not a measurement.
{"formula": "LaPdAg", "space_group": "Pmma", "property": "electric field gradients and quadrupole couplings", "method": {"name": "r²SCAN", "program": "our DFT code", "known_error": "In our tests on 74 crystals, 83 quadrupole couplings of various elements lay typically 10% from the measured ones, and within 25% four times in five, though small ones can be far off."}, "notes": ["The gradients are for atoms at rest. Vzz is the tensor's principal value of largest size. A coupling is the size of eQVzz/h, for the isotope's tabulated quadrupole moment Q (Stone, IAEA, INDC(NDS)-0833, 2021).", "The gradient at Pd is what is left of large parts that cancel. In our repeats of gradients over 0.3 × 10²¹ V/m² that passed our other checks, our DFT code's and VASP's sizes differed by over a quarter at 3 of 36 sites of Pd and 12 of 55 of Pt."], "caution": "Some of these results are doubtful; see the notes after them.", "values": {"sites": {"La": {"Vzz_1e21_V_per_m2": 3.99, "asymmetry": 0.86, "Vzz_axis": "along b", "isotope": "139La", "quadrupole_coupling_size_MHz": 19.9, "highest_NQR_line_MHz": 3.93}, "Pd": {"Vzz_1e21_V_per_m2": 10.5, "asymmetry": 0.24, "isotope": "105Pd", "quadrupole_coupling_size_MHz": 168, "highest_NQR_line_MHz": 49.9}, "Ag": {"Vzz_1e21_V_per_m2": 8.8, "asymmetry": 0.52}}}, "structure": {"cell": {"a": 4.582, "b": 3.742, "c": 8.303}, "sites": [["La", "2e", 0.25, 0, 0.2178], ["Pd", "2f", 0.25, 0.5, 0.9094], ["Ag", "2f", 0.25, 0.5, 0.584]], "relaxed_in": "r²SCAN", "starting_structure": "a calculated one from the Alexandria database"}, "ground_state": {"method": "r²SCAN", "program": "our DFT code", "energy_above_hull_meV_per_atom": 51, "magnetic_order": "none"}, "notes_on_the_results": {"notes": ["At Pd and Ag, a coarser mesh of k-points may change the gradient by up to a quarter, or by 0.04 × 10²¹ V/m² where it is small.", "Where the asymmetry is near 1, Vzz's sign and axis say little.", "The remaining notes are on the crystal's structure and ground state.", "The crystal lies 51 meV per atom above another structure of this formula, one built by analogy with a form of PrPdGa, in space group Pnma."]}, "run_times": {"this_property": ["Our DFT code, r²SCAN single point with electric field gradients (6 atoms, 2,688 k-points): 26 s on 16 vCPUs (Intel Xeon).", "Our DFT code, r²SCAN single point with electric field gradients (6 atoms, 1,320 k-points): 60 s on 4 vCPUs (Intel Xeon).", "Together these used 11 vCPU-minutes."]}}